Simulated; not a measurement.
{"formula": "CuNb3O8", "space_group": "P2_1/c", "property": "point defect", "of": {"defect": "Fe on Nb's site", "site": ["Nb", "4e", 0.2478, 0.7494, 0.4242]}, "method": {"name": "DD-RSH-CAM supercell at one k-point, with the atoms held where r²SCAN left them after a search in PBEsol, and corrected for its size", "program": "VASP 6.6.1, with our DFT code for the band gap and the permittivities, our DFT code for the step to the valence-band top, and pydefect 0.10.1 for the correction", "known_error": "Only four levels of V to Ni in semiconductors were checked, which were 0.5 eV from measured ones on average and up to 1.2. Any check of this hybrid's levels against measurement, here or in the notes, used r²SCAN's step from the supercell's highest filled level to the valence-band top. None was repeated with the hybrid's own step, which is used here. That step is calculated in our DFT code, and is taken to be the same in VASP."}, "notes": ["Only the nearest neighbours are listed, so longer bonds may be left out.", "The remaining notes are on the crystal's structure and ground state.", "r²SCAN binds monovalent Cu in oxides too weakly against divalent Cu and the metal, by about 0.1 eV for each Cu atom in our test against measurement. So it makes Cu₂O unstable against CuO and Cu, though the real one is stable.", "r²SCAN puts Cu's and Ag's filled d levels too high, so such a compound's gap is typically 0.8 to 1.5 eV too narrow, and can close."], "caution": "Some of these results are doubtful; see the notes after them.", "values": {"host_band_gap_eV": 2.54, "stable_charges": [0, -1, -2, -3], "further_charges_may_be_stable": true, "transition_levels": [{"charges": "0/-1", "above_valence_band_eV": null, "below_conduction_band_eV": null}, {"charges": "-1/-2", "above_valence_band_eV": 2.16, "below_conduction_band_eV": 0.38}, {"charges": "-2/-3", "above_valence_band_eV": 2.35, "below_conduction_band_eV": 0.19}]}, "structure": {"cell": {"a": 7.523, "b": 5.047, "c": 15.314, "beta": 107.35}, "sites": [["Cu", "4e", 0.2409, 0.244, 0.0801], ["Nb", "4e", 0.0164, 0.7448, 0.1645], ["Nb", "4e", 0.2478, 0.7494, 0.4242], ["Nb", "4e", 0.4911, 0.2378, 0.3324], ["O", "4e", 0.0032, 0.0692, 0.0987], ["O", "4e", 0.0849, 0.581, 0.7844], ["O", "4e", 0.1475, 0.0734, 0.4527], ["O", "4e", 0.2349, 0.6025, 0.1549], ["O", "4e", 0.2782, 0.0781, 0.8452], ["O", "4e", 0.3507, 0.6028, 0.5387], ["O", "4e", 0.416, 0.0724, 0.2182], ["O", "4e", 0.4585, 0.5737, 0.8995]], "relaxed_in": "r²SCAN", "starting_structure": "a calculated one from the Materials Project"}, "ground_state": {"method": "r²SCAN", "program": "our DFT code", "energy_above_hull_meV_per_atom": 18, "magnetic_order": "none"}, "notes_on_the_results": {"notes": ["Charges from −1 to −3 were calculated, in a supercell of 96 atoms whose images lie 9.1 Å apart. There, at one mean-value k-point, away from Γ, VASP relaxed 17 defect structures with PBEsol, and then, with r²SCAN, the best at each charge that the defect held. A relaxation stops, often at its first step in the second functional, once it is predicted to gain under 4 meV more in the first or 8 meV in the second, and that gain is counted. One that runs out of steps may have up to 50 meV left. The size correction (after Kumagai and Oba) uses a static permittivity of 28 to 54 by axis. Of three sites it is on the one that is lowest at a charge of −3, by 0.06 and 0.71 eV in PBEsol. Its other charges were started only there, and on another site its levels may differ.", "VASP then ran DD-RSH-CAM on three of the defect's structures and on the perfect cell, with the atoms held. Those are the states that were stable in r²SCAN or might become so, with any other spin that lay lowest in PBEsol but that neither of the two could hold, and the hybrid hasn't tested any other charge. The valence-band top is the perfect cell's highest level, moved by DD-RSH-CAM's own step from its k-point to the true top, and the gap of 2.5 eV is DD-RSH-CAM's by our DFT code. The step from the perfect cell's highest filled level to the valence-band top is −0.12 eV, by two DD-RSH-CAM runs in our DFT code on r²SCAN's structures: the perfect supercell at its one k-point, and the crystal's own cell on a k-mesh. Having only one k-point shifts that level, usually downwards through the exact exchange, and counting the step from it cancels that error. Here that level has come out above the true top, so the step is below zero. DD-RSH-CAM's share of exact exchange falls from 100% at short range to 12% at long range, which is the inverse of the crystal's electronic permittivity, and is half way between at 0.4 Å. Where a band edge is made of d levels whose shell isn't full, DD-RSH-CAM's gap can be far too wide: by 1 to 3 eV in the monoxides from MnO to NiO (Liu et al., 2020, J. Phys.: Condens. Matter 32, 015502). In our tests it is 0.7 eV too wide in TiO₂, whose shell is empty, and in LiCoO₂, whose cobalt has no moment, it is 6.5 eV where HSE06 gives 4.2. In our tests DD-RSH-CAM gives Cu₂O its measured gap, but makes those of CuCl, CuBr and CuI 0.5 to 0.8 eV too wide.", "As the Fermi level rises through the gap, the defect's charge goes from 0 to −1, then −2, then −3. (0/−1) isn't settled: at a charge of 0, a further hole may well be held like the one before it, but this method can't show by how much. (−1/−2) lies 2.16 eV above the valence-band top and 0.38 eV below the conduction-band bottom. (−2/−3) lies 2.35 eV above the valence-band top and 0.19 eV below the conduction-band bottom. It isn't known whether the defect can turn positive.", "Counting from the valence-band top, the study from r²SCAN's energies, in HSE06's gap of 1.8 eV, has (0/−1) not settled; (−1/−2) not settled; (−2/−3) at 1.35 eV. That puts (−2/−3) 0.43 eV below HSE06's conduction-band bottom. Not all of that study's levels are settled. That study's figures are by VASP.", "At a charge of −3, with four unpaired electrons and 94% of the atoms' spin on one Fe, it has 6 O at 1.96 to 2.26 Å, where Nb had 6 O at 1.85 to 2.29 Å. At a charge of −2, with five unpaired electrons and 88% of the atoms' spin on one Fe, it has 6 O at 1.93 to 2.25 Å, where Nb had 6 O at 1.85 to 2.29 Å. At a charge of −1, with four unpaired electrons and 75% of the atoms' spin on one Fe, it has 6 O at 1.92 to 2.28 Å, where Nb had 6 O at 1.85 to 2.29 Å.", "At a charge of −3, DD-RSH-CAM leaves a force of 2.9 eV/Å, net of any in the perfect cell, on an atom, so that state might gain up to some tenths of an eV by relaxing.", "Where Fe has a partly filled d or f shell, its levels are less sure, since its structures and spins come from semilocal functionals, and a hybrid too can misplace such a shell. That near the conduction-band bottom, and at so high a charge, (−2/−3) may not lie in the gap at all, given the error of the correction for the cell's size.", "The charge −2 is stable by only 0.09 eV, which is within this method's error, so it may not be stable at all."]}, "run_times": {"this_property": ["Our DFT code, r²SCAN DFPT permittivity and Born charges with their ground state (48 atoms, 48 k-points, further k-points of its own for the field's response): 6.0 min on 16 vCPUs (Intel Xeon).", "Our DFT code, RPA@r²SCAN dielectric matrix at one q-point with its ground state (48 atoms, 2 k-points, 2,315 empty bands, 100 eV screening cutoff): 96 s on 16 vCPUs (AMD EPYC).", "Our DFT code, DD-RSH-CAM single point (48 atoms, 32 k-points): 5.3 min on 32 vCPUs (AMD EPYC).", "Our DFT code, DD-RSH-CAM's screened stand-in single point with band energies (48 atoms, 32 k-points, bands at 2 k-points): 11 min on 32 vCPUs (Intel Xeon).", "Our DFT code, r²SCAN single point (48 atoms, 18 k-points): 26 s on 4 vCPUs (AMD EPYC).", "Our DFT code, HSE06 single point with band energies (48 atoms, 32 k-points, bands at 2 k-points): 9.2 min on 32 vCPUs (AMD EPYC).", "Our DFT code, r²SCAN single point with band energies (48 atoms, 36 k-points, bands at 4 k-points): 18 s on 16 vCPUs (AMD EPYC).", "Our DFT code, r²SCAN DFPT Γ-point phonons, permittivity and Born charges with their ground state (48 atoms, 48 k-points, further k-points of its own for the field's response): 11 min on 16 vCPUs (AMD EPYC).", "pydefect, finite-size charge corrections, 24 runs: 2 to 4 s each on 4 vCPUs, summing to 60 s.", "Our DFT code, DD-RSH-CAM single point of the perfect supercell for the step to the valence-band top (96 atoms, 1 k-point): 1.9 min on 16 vCPUs (Intel Xeon).", "Our DFT code, DD-RSH-CAM single point with band edges for the step to the valence-band top (48 atoms, 40 k-points): 2.3 min on 16 vCPUs (Intel Xeon).", "Its runs, timed or not, include those on the perfect crystal, and the semilocal search for the defect's structures."]}}